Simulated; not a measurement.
{"formula": "Y2Ni3PtP4", "space_group": "P-4m2", "property": "band gap", "method": {"name": "HSE06, without phonons or spin–orbit coupling, but for the values that name the coupling", "program": "dft", "known_error": "In our tests HSE06 closed several narrow gaps, of up to 0.3 eV, and an optical one of 0.75 eV. A zero can also be false where the real crystal has a lower symmetry."}, "values": {"band_gap_eV": 0.0, "band_gap_with_spin_orbit_eV": 0.0}, "structure": {"cell": {"a": 4.045, "c": 9.093}, "sites": [["Y", "2g", 0, 0.5, 0.26], ["Ni", "1a", 0, 0, 0], ["Ni", "2g", 0, 0.5, 0.6121], ["Pt", "1b", 0.5, 0.5, 0], ["P", "1c", 0.5, 0.5, 0.5], ["P", "1d", 0, 0, 0.5], ["P", "2g", 0, 0.5, 0.8585]], "relaxed_in": "r²SCAN", "starting_structure": "a calculated one from the Alexandria database"}, "ground_state": {"method": "r²SCAN", "program": "dft", "energy_above_hull_meV_per_atom": 93, "band_gap_eV": 0.0, "band_gap_with_spin_orbit_eV": 0.0, "magnetic_order": "none"}, "notes_on_the_results": {"notes": ["When HSE06 is made self-consistent with spin–orbit coupling, there is still no gap."]}, "run_times": {"this_property": ["HSE06 single point with band energies (10 atoms, 147 k-points, bands at 11 k-points): 41 s on 16 vCPUs (Intel Xeon).", "r²SCAN+SOC single point with band energies (10 atoms, 192 k-points, with a search for the band edges over many further k-points): 27 s on 16 vCPUs (AMD EPYC).", "HSE06+SOC single point with band energies (10 atoms, 147 k-points, bands at 5 k-points): 2.2 min on 32 vCPUs (AMD EPYC).", "Together these used 90 vCPU-minutes."]}}